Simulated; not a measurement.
{"formula": "CaNiSi2O6", "space_group": "C2/c", "property": "electronic permittivity and Born charges", "method": {"name": "HSE06 perturbation theory, with the ions held, on the structure from r²SCAN+U (U = 2.4 eV on Ni), in its magnetic order", "program": "dft", "known_error": "In our tests of HSE06 on 15 magnetic insulators, beside four in which it gave no value or didn't finish, the electronic permittivity was typically 6% from the measured one, and no crystal's mean error was much over 10%, except in two compounds of Eu, whose values were 20 and 51% too high."}, "notes": ["The indices and the reflectance, at normal incidence, hold well below the gap and above the vibrations, and the polarisability is by Clausius and Mossotti's relation. A single permittivity is a mean over directions, and the single index and the reflectance follow from the mean electronic permittivity. The principal indices are listed lowest first, and the birefringence is their spread.", "Tensors have x along a and y in the plane of a and b, and a Born tensor is that of the atom at its site's listed position, with a row for each direction of the field. An element's sites are numbered in the structure's order.", "The structure's stability wasn't tested in HSE06.", "The remaining notes are on the crystal's structure and ground state.", "In our tests on oxides of divalent Mn or Ni, the gap in r²SCAN with a U was mostly too narrow, by up to 1.8 eV.", "r²SCAN+U can choose the wrong magnetic order, or give one to a crystal that really has none."], "structure": {"cell": {"a": 9.762, "b": 8.891, "c": 5.24, "beta": 105.93}, "sites": [["Ca", "4e", 0, 0.2023, 0.25], ["Ni", "4e", 0, 0.5908, 0.25], ["Si", "8f", 0.2128, 0.0931, 0.7718], ["O", "8f", 0.1161, 0.413, 0.1431], ["O", "8f", 0.1395, 0.2511, 0.6799], ["O", "8f", 0.1485, 0.0186, 0.0064]], "relaxed_in": "r²SCAN+U (U = 2.4 eV on Ni)", "starting_structure": "a measured one from the Crystallography Open Database"}, "values": {"electronic_permittivity": 3.03, "refractive_index": 1.74, "principal_refractive_indices": [1.722, 1.739, 1.76], "birefringence": 0.037, "reflectance_below_the_gap": 0.073, "electronic_polarisability_Å3_per_formula_unit": 10.5, "electronic_permittivity_tensor": [[3.01, 0, 0.06], [0, 3.02, 0], [0.06, 0, 3.06]], "born_charges_e": [{"site": "Ca", "mean": 2.46, "tensor": [[2.34, 0, 0.12], [0, 2.45, 0], [0.11, 0, 2.58]]}, {"site": "Ni", "mean": 2.12, "tensor": [[2.13, 0, 0.07], [0, 2.19, 0], [0.03, 0, 2.04]]}, {"site": "Si", "mean": 3.3, "tensor": [[3.26, -0.29, 0.06], [-0.03, 3.21, -0.17], [0.1, -0.07, 3.44]]}, {"site": "O1", "mean": -1.83, "tensor": [[-2.19, 0.18, -0.23], [0.12, -1.6, -0.04], [-0.26, -0.02, -1.7]]}, {"site": "O2", "mean": -1.84, "tensor": [[-1.7, 0.55, -0.19], [0.49, -2.11, 0.16], [-0.15, 0.05, -1.71]]}, {"site": "O3", "mean": -1.92, "tensor": [[-1.6, -0.21, 0.26], [-0.17, -1.83, 0.57], [0.24, 0.64, -2.33]]}]}, "measured": ["Measured: refractive index 1.7513 (clinopyroxene, at 589 nm, middle principal value).", "Measured: refractive index 1.7742 (clinopyroxene, at 589 nm, greatest principal value)."], "ground_state": {"method": "r²SCAN+U", "program": "dft", "energy_above_hull_meV_per_atom": 0, "magnetic_order": "antiferromagnetic"}, "run_times": {"this_property": ["HSE06 single point (40 atoms, 6 k-points, spin-polarised): 17 s on 16 vCPUs (AMD EPYC).", "HSE06 DFPT permittivity and Born charges with their ground state (40 atoms, 6 k-points, spin-polarised): 8.4 min on 32 vCPUs (AMD EPYC).", "Together these used 4.6 vCPU-hours."]}}